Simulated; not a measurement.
{"formula": "Y4PtSe2S", "space_group": "P2/m", "property": "electric field gradients and quadrupole couplings", "method": {"name": "r²SCAN", "program": "dft", "known_error": "In our tests on 74 crystals, 83 quadrupole couplings of various elements lay typically 10% from the measured ones, and within 25% four times in five, though small ones can be far off."}, "notes": ["The gradients are for atoms at rest. Vzz is the tensor's principal value of largest size. A coupling is the size of eQVzz/h, for the isotope's tabulated quadrupole moment Q (Stone, IAEA, INDC(NDS)-0833, 2021). A site's number counts its element's sites in the structure's order.", "Spin–orbit coupling is left out, which can move the gradients at and beside Pt. In our tests it moved some heavy elements' by next to nothing, and Bi's in Bi₂Se₃ by over half."], "caution": "Some of these results are doubtful; see the notes after them.", "structure": {"cell": {"a": 7.087, "b": 3.983, "c": 7.128, "beta": 109.24}, "sites": [["Y", "2m", 0.254, 0, 0.7645], ["Y", "2n", 0.2368, 0.5, 0.2298], ["Pt", "1a", 0, 0, 0], ["Se", "1f", 0, 0.5, 0.5], ["Se", "1g", 0.5, 0, 0.5], ["S", "1e", 0.5, 0.5, 0]], "relaxed_in": "r²SCAN", "starting_structure": "a calculated one from the Alexandria database"}, "values": {"sites": {"Y1": {"Vzz_1e21_V_per_m2": -4.75, "asymmetry": 0.28}, "Y2": {"Vzz_1e21_V_per_m2": 2.68, "asymmetry": 0.34}, "Pt": {"Vzz_1e21_V_per_m2": null}, "Se1": {"Vzz_1e21_V_per_m2": 3.18, "asymmetry": 0.5}, "Se2": {"Vzz_1e21_V_per_m2": 2.58, "asymmetry": 0.26}, "S": {"Vzz_1e21_V_per_m2": -1.44, "asymmetry": 0.75, "Vzz_axis": "along a", "isotope": "33S", "quadrupole_coupling_size_MHz": 2.42, "highest_NQR_line_MHz": 1.32}}}, "ground_state": {"method": "r²SCAN", "program": "dft", "energy_above_hull_meV_per_atom": 24, "magnetic_order": "none"}, "notes_on_the_results": {"notes": ["In 10²¹ V/m², Vzz comes out as −30.5 (asymmetry 0.47) at Pt. That isn't given as a value, since it's what is left of large parts that cancel, on which our codes have disagreed.", "By Löwdin's projections, S's p orbital along the axis of Vzz holds 1.59 electrons, and the two across it 1.59 each on average. These counts move charge from anions to cations, so they compare only between sites with like neighbours, and to about 0.03 electron. In our tests an imbalance of under 0.2 electron followed the gradient poorly.", "At Y1, Y2, Se1 and Se2, a coarser mesh of k-points may change the gradient by up to a quarter, or by 0.04 × 10²¹ V/m² where it is small."]}, "run_times": {"this_property": ["r²SCAN single point with electric field gradients, 2 runs (8 atoms): 14 s (960 k-points) and 30 s (2,112 k-points) on 16 vCPUs (AMD EPYC).", "r²SCAN single point (8 atoms, 480 k-points): 15 s on 16 vCPUs (AMD EPYC).", "Together these used 16 vCPU-minutes."]}}